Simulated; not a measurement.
{"formula": "RbKSnSe2S", "space_group": "P-1", "property": "electric field gradients and quadrupole couplings", "method": {"name": "r²SCAN+rVV10", "program": "dft", "known_error": "In our tests on 74 crystals, 83 quadrupole couplings of various elements lay typically 10% from the measured ones, and within 25% four times in five, though small ones can be far off."}, "notes": ["The gradients are for atoms at rest. Vzz is the tensor's principal value of largest size. A coupling is the size of eQVzz/h, for the isotope's tabulated quadrupole moment Q (Stone, IAEA, INDC(NDS)-0833, 2021). A site's number counts its element's sites in the structure's order.", "Spin–orbit coupling is left out, which can move the gradients at and beside Sn. In our tests it moved some heavy elements' by next to nothing, and Bi's in Bi₂Se₃ by over half.", "The remaining notes are on the crystal's structure and ground state.", "The gap in r²SCAN+rVV10 is typically 20 to 30% too narrow, by our tests."], "caution": "Some of these results are doubtful; see the notes after them.", "values": {"sites": {"Rb": {"Vzz_1e21_V_per_m2": -3.02, "asymmetry": 0.9, "isotope": "87Rb", "quadrupole_coupling_size_MHz": 9.76, "highest_NQR_line_MHz": 5.5}, "K": {"Vzz_1e21_V_per_m2": 0.65, "asymmetry": 0.76, "Vzz_axis": "at 63° to its shortest bond (to Se)", "isotope": "39K", "quadrupole_coupling_size_MHz": 0.95, "highest_NQR_line_MHz": 0.519}, "Sn": {"Vzz_1e21_V_per_m2": 12.1, "asymmetry": 0.95}, "Se1": {"Vzz_1e21_V_per_m2": 38.1, "asymmetry": 0.09}, "Se2": {"Vzz_1e21_V_per_m2": 37.8, "asymmetry": 0.07}, "S": {"Vzz_1e21_V_per_m2": -12.9, "asymmetry": 0.5, "isotope": "33S", "quadrupole_coupling_size_MHz": 21.6, "highest_NQR_line_MHz": 11.2}}}, "structure": {"cell": {"a": 6.935, "b": 7.73, "c": 8.515, "alpha": 76.69, "beta": 73.44, "gamma": 66.93}, "sites": [["Rb", "2i", 0.1527, 0.4526, 0.1847], ["K", "2i", 0.4001, 0.7999, 0.3742], ["Sn", "2i", 0.1433, 0.9379, 0.8101], ["Se", "2i", 0.136, 0.1861, 0.5683], ["Se", "2i", 0.3455, 0.6025, 0.7708], ["S", "2i", 0.2255, 0.0359, 0.035]], "relaxed_in": "r²SCAN+rVV10", "starting_structure": "a calculated one from the Open Quantum Materials Database"}, "ground_state": {"method": "r²SCAN+rVV10", "program": "dft", "energy_above_hull_meV_per_atom": 1, "magnetic_order": "none"}, "notes_on_the_results": {"notes": ["Where the asymmetry is near 1, Vzz's sign and axis say little."]}, "run_times": {"this_property": ["r²SCAN+rVV10 single point with electric field gradients (12 atoms, 120 k-points): 23 s on 16 vCPUs (Intel Xeon)."]}}